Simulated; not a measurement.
{"formula": "CsNb4Cl11", "space_group": "Pmma", "property": "refractive index and optical absorption", "method": {"name": "r²SCAN by independent particles, moved to HSE06's gap, without excitons, local fields, phonons or spin–orbit coupling", "program": "dft", "known_error": "In our tests on 54 crystals with direct gaps over 1.2 eV, it missed the refractive index measured below the gap by 3% on average, while Abbe numbers were about a quarter too high, and absorption near the edge was often only half the measured."}, "notes": ["The onsets share the error of HSE06's gap. We have no test on such crystals, and in our tests on other compounds of early transition metals HSE06 was usually wider than the measured gap, mostly an edge of absorption, by 0.4 to 1.0 eV.", "Coordinates of k are in the reciprocal axes of the conventional cell."], "caution": "Some of these results are doubtful; see the notes after them.", "values": {"refractive_index_at_long_wavelengths": 2.41, "electronic_permittivity": 5.89, "refractive_index_at_589_nm": 1.99, "refractive_index_at_589_nm_by_polarisation": {"along a": 1.52, "along b": 2.56, "along c": 1.9}, "birefringence_at_long_wavelengths": 0.601, "birefringence_at_589_nm": 1.045, "abbe_number": null, "onset_of_direct_absorption_at_1_per_μm_eV": 1.47, "onset_above_band_gap_eV": 0.16, "onset_of_direct_absorption_at_10_per_μm_eV": 1.6, "direct_absorption_at_589_nm_per_μm": 2.4, "efficiency_of_an_ideal_solar_cell_0.5_μm_thick_by_direct_absorption_percent": 26.6}, "structure": {"cell": {"a": 16.232, "b": 6.977, "c": 6.922}, "sites": [["Cs", "2e", 0.25, 0, 0.4806], ["Nb", "4g", 0, 0.2874, 0], ["Nb", "4j", 0.1406, 0.5, 0.8798], ["Cl", "2f", 0.25, 0.5, 0.6001], ["Cl", "4i", 0.0831, 0, 0.133], ["Cl", "4j", 0.0862, 0.5, 0.2084], ["Cl", "4k", 0.25, 0.2678, 0.0124], ["Cl", "8l", 0.0774, 0.2493, 0.6898]], "relaxed_in": "r²SCAN", "starting_structure": "a measured one from the Crystallography Open Database"}, "ground_state": {"method": "r²SCAN", "program": "dft", "energy_above_hull_meV_per_atom": 0, "magnetic_order": "none"}, "notes_on_the_results": {"notes": ["Every transition is moved up by 0.67 eV, which makes the least direct gap 1.34 eV, as in HSE06. The band gap in HSE06 is 1.31 eV, and without phonons nothing is absorbed between the two.", "The transition across r²SCAN's least direct gap, at the zone-boundary point k = (0, 0, 0.5), is forbidden or nearly so: its Kane energy 2|p|²/m is under 0.01 eV. The first transition at that point whose mean Kane energy is 1 eV or more lies 2.00 eV higher.", "Some polarisation reaches 1 per μm at 1.45 eV, and at 2.31 eV all of them do, a spread of 0.86 eV. By axis, it is first reached at 1.45 eV along a, 2.17 eV along b and 1.50 eV along c. In between, the strongest absorption falls back to 1.3 per μm, at 2.18 eV.", "Up to 8 eV, the mean ε₂, smoothed by 0.1 eV, has peaks of 4.4 at 1.7 eV, 6.2 at 3.5 eV, 7.9 at 4.1 eV and 1.8 at 5.1 eV.", "Light of 589 nm lies above the direct gap, so the index there is the real part of a complex one, which we haven't tested and which can change fast with the wavelength. The mean index rises by 0.3564 from 656 to 486 nm, for an Abbe number of 2.8, which doesn't count, since the crystal absorbs at or near those wavelengths.", "The mean indices, the absorption, its onsets and the efficiency are from n and k averaged over the three principal polarisations, whose permittivities are the eigenvalues of the complex tensor. The electronic permittivity is the mean of those eigenvalues in the static limit, and so needn't be the mean index squared. At 589 nm the three polarisations have indices of 1.52, 1.90 and 2.56, and coefficients 4πk/λ of 7.3, 0.04 and 0.01 per μm. Where the polarisations differ much, a real film or powder can be far from their mean, depending on its grains' size and orientation.", "Sunlight (AM1.5G) offers 35.5 mA/cm² above the band gap of 1.31 eV, of which a film 500 nm thick on a mirror, with no reflection at its front, absorbs 28.6. With only the radiative loss of a perfect absorber with that gap, a film's efficiency would be 26.6%. That is as uncertain as the absorption near the edge.", "The shift exceeds the gap that it corrects, so the strength of the absorption near the edge is uncertain.", "The remaining notes are on the crystal's structure and ground state.", "Its volume ends 5% larger than in the measured structure from which it began, which is beyond the usual error.", "At its size, the gap in r²SCAN is typically 20 to 40% too narrow, by our tests, and can be under half the real one."]}, "run_times": {"this_property": ["HSE06 single point with band energies (32 atoms, 18 k-points, bands at 7 k-points): 38 s on 32 vCPUs (AMD EPYC).", "r²SCAN single point with independent-particle optics (32 atoms, 48 k-points, 24-point k-mesh for the optics, 321 bands, k·p interpolation between the k-points): 91 s on 16 vCPUs (AMD EPYC).", "r²SCAN single point with independent-particle optics (32 atoms, 48 k-points, 1 k-point for the optics, 87 empty bands): 29 s on 16 vCPUs (AMD EPYC).", "Together these used 52 vCPU-minutes."]}}